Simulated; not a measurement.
{"formula": "MgCo3C", "space_group": "Pm-3m", "property": "magnetic moments under pressure", "method": {"name": "r²SCAN, from cells of slightly less and more volume with the shape and atoms relaxed, at 0 K", "program": "dft", "known_error": "In our tests of r²SCAN on three strongly magnetic metals, the net moment's fall with pressure was within 12% of the measured one in two of them, but three times too small in YFe₂, and in 29 crystals whose d ln m/d ln V was 1 or more, another meta-GGA found no magnetic order in half, and typically differed by a factor of two in the rest."}, "notes": ["The remaining notes are on the crystal's structure and ground state.", "r²SCAN puts the magnetic metals Cr, Fe and Co too low in energy beside many of their compounds, so one that has been made can seem unstable, most of all where that element is among its competing phases.", "r²SCAN can give a metal moments that are too large, or that the real one lacks, and can choose the wrong order."], "caution": "The crystal's structure or ground state is in some doubt; see the notes after the results.", "structure": {"cell": {"a": 3.767}, "sites": [["Mg", "1a", 0, 0, 0], ["Co", "3c", 0, 0.5, 0.5], ["C", "1b", 0.5, 0.5, 0.5]], "relaxed_in": "r²SCAN", "starting_structure": "a calculated one from the Materials Project"}, "values": {"log_moment_slope_with_log_volume": 2.14, "hydrostatic_bulk_modulus_GPa": 180}, "ground_state": {"method": "r²SCAN", "program": "dft", "energy_above_hull_meV_per_atom": 53, "magnetic_order": "antiferromagnetic"}, "notes_on_the_results": {"notes": ["With 2% less and more volume (steps of 0.02 in ln V), and the shape and atoms relaxed, in the same magnetic order, the pressure changes by +3.78 and −3.42 GPa, which is a bulk modulus of 180 GPa.", "The integral of the spin density's size, which is 0.59 μB per atom, changes by −4.27% when squeezed and by +4.30% when stretched, so d ln m/d ln V is 2.14.", "The remaining notes are on the crystal's structure and ground state.", "In its magnetic order, a distortion strains the crystal by up to 1.4%, which is averaged out in the structure that is given."]}, "run_times": {"this_property": ["r²SCAN relaxation in a fixed cell, 5 runs (10 atoms, 810 k-points, spin-polarised, 1 step): 12 to 16 s each on 16 vCPUs (AMD EPYC), summing to 70 s."]}}